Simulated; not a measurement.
{"formula": "Na2PdO2", "space_group": "Immm", "property": "point defect", "of": {"defect": "S on O's site"}, "method": {"name": "r²SCAN supercell at one k-point, searched from several starting structures in PBEsol, corrected for its size, and set against HSE06's band edges", "program": "VASP 6.6.1, with our DFT code for the band edges and the permittivity, and pydefect 0.10.1 for the correction"}, "notes": ["Charges from +2 to −2 were calculated, in a supercell of 60 atoms whose images lie 9.5 Å apart. There, at one mean-value k-point, away from Γ, VASP relaxed 15 defect structures with PBEsol, and then, with r²SCAN, the best at each charge that the defect held. A relaxation stops, often at its first step in the second functional, once it is predicted to gain under 4 meV more in the first or 8 meV in the second, and that gain is counted. One that runs out of steps may have up to 50 meV left. The size correction (after Kumagai and Oba) uses a static permittivity of 5.4 to 10.6 by axis.", "O₂ is taken as no richer than at 1000 K and 1 bar, and all else is at 0 K.", "The remaining notes are on the crystal's structure and ground state.", "In our tests on compounds of Rh, Ir, Pd, Pt or Au with oxygen or a halogen, the gap in r²SCAN was typically 30 to 50% narrower than HSE06's, which may itself be too wide."], "values": {"host_band_gap_eV": 3.11, "stable_charges": [0], "transition_levels": [], "formation_energy_with_fermi_level_at_valence_band_top_eV": {"0": 3.05, "-1": 6.31, "-2": 10.02}, "formation_energy_with_fermi_level_in_mid_gap_eV": 3.05, "growth_for_these_energies": {"favours_the_defect": "most", "chemical_potentials_from_elements_at_0_K_eV": {"S": -3.5, "O": -2.11}, "in_equilibrium_with": ["elemental Pd", "solid Na₂O from the Materials Project", "solid Na₆O(SO₄)₂ from the Materials Project"]}}, "structure": {"cell": {"a": 3.071, "b": 4.549, "c": 9.63}, "sites": [["Na", "4i", 0, 0, 0.3201], ["Pd", "2a", 0, 0, 0], ["O", "4j", 0.5, 0, 0.14]], "relaxed_in": "r²SCAN", "starting_structure": "a calculated one, made by putting other elements into a structure from the Materials Project or the Crystallography Open Database and relaxing it with the learned potential PET-OMat"}, "ground_state": {"method": "r²SCAN", "program": "our DFT code", "energy_above_hull_meV_per_atom": 0, "magnetic_order": "none"}, "notes_on_the_results": {"notes": ["Aligned by the mean electrostatic potential, HSE06's valence-band top lies 0.90 eV below r²SCAN's, and its conduction-band bottom 0.65 eV above r²SCAN's, whose gap is 1.56 eV with the supercell's settings. Unless it is said below, a deep level stays put while those edges move, so its depth changes by that edge's shift.", "The defect is neutral at every Fermi level, with no level in the gap. No negative state was found to be stable in the gap (though the crossing (0/−1) lies only 0.15 eV inside the conduction band).", "At a charge of 0, it has 2 Pd at 2.22 Å and 4 Na at 2.55 to 2.58 Å, where O had 2 Pd at 2.04 Å and 4 Na at 2.31 Å.", "At a charge of −1 and −2, where it isn't stable, the last carriers may be the band's own, which only so small a cell holds near the defect. An electron that might trap itself beside it wasn't sought. Only the nearest neighbours are listed, so longer bonds may be left out. In such a compound of Pd, HSE06's gap may be too wide as well as too narrow, and the levels' depths err with it. The edges' error also passes into the formation energies of charged states, and of those with a shallow or localised carrier."], "on_the_method": {"known_error": "This sort of defect wasn't checked systematically, but donors' levels deeper than 0.1 eV were 0.4 eV from measured ones on average, and anion vacancies' 0.6 eV; formation energies were 0.5 eV off for Schottky and Frenkel pairs, nearly all in halides, and a like calculation of neutral oxygen vacancies was 0.8 eV off."}}, "run_times": {"this_property": ["Our DFT code, r²SCAN single point (5 atoms, 135 k-points): 7 s on 4 vCPUs (Intel Xeon).", "Our DFT code, HSE06 single point with band energies (5 atoms, 135 k-points, bands at 7 k-points): 34 s on 16 vCPUs (Intel Xeon).", "Our DFT code, r²SCAN single point with band energies (5 atoms, 384 k-points, bands at 4 k-points): 8 s on 4 vCPUs (Intel Xeon).", "Our DFT code, r²SCAN DFPT Γ-point phonons, permittivity and Born charges with their ground state (5 atoms, 240 k-points, further k-points of its own for the field's response): 12 s on 16 vCPUs (Intel Xeon).", "pydefect, finite-size charge corrections, 15 runs: 2 to 3 s each on 4 vCPUs (AMD EPYC), summing to 39 s.", "Its runs, timed or not, include those on the perfect crystal, and any on an element, but not those behind its hull of competing phases."]}}